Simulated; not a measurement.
{"formula": "Nb2O5", "space_group": "C2/m", "property": "electric field gradients and quadrupole couplings", "method": {"name": "r²SCAN", "program": "dft", "known_error": "In our tests on 74 crystals, 83 quadrupole couplings of various elements lay typically 10% from the measured ones, and within 25% four times in five, though small ones can be far off."}, "notes": ["The gradients are for atoms at rest. Vzz is the tensor's principal value of largest size. A coupling is the size of eQVzz/h, for the isotope's tabulated quadrupole moment Q (Stone, IAEA, INDC(NDS)-0833, 2021). A site's number counts its element's sites in the structure's order.", "The remaining notes are on the crystal's structure and ground state.", "The gap in r²SCAN is typically 20 to 30% too narrow, by our tests."], "caution": "The crystal's structure or ground state is in some doubt; see the notes after the results.", "values": {"sites": {"Nb": {"Vzz_1e21_V_per_m2": -8.11, "asymmetry": 0.24, "Vzz_axis": "along c (towards a neighbouring O)", "isotope": "93Nb", "quadrupole_coupling_size_MHz": 62.8, "highest_NQR_line_MHz": 10.4}, "O1": {"Vzz_1e21_V_per_m2": -4.96, "asymmetry": 0.08, "isotope": "17O", "quadrupole_coupling_size_MHz": 3.07, "highest_NQR_line_MHz": 0.92}, "O2": {"Vzz_1e21_V_per_m2": -0.89, "asymmetry": 0.49, "isotope": "17O", "quadrupole_coupling_size_MHz": 0.552, "highest_NQR_line_MHz": 0.159}, "O3": {"Vzz_1e21_V_per_m2": -5.15, "asymmetry": 0.54, "isotope": "17O", "quadrupole_coupling_size_MHz": 3.19, "highest_NQR_line_MHz": 0.91}}}, "structure": {"cell": {"a": 12.895, "b": 3.824, "c": 3.983, "beta": 90.7}, "sites": [["Nb", "4i", 0.1464, 0, 0.0665], ["O", "2a", 0, 0, 0], ["O", "4i", 0.1488, 0, 0.5121], ["O", "4i", 0.3152, 0, 0.996]], "relaxed_in": "r²SCAN", "starting_structure": "a calculated one from the Materials Project"}, "ground_state": {"method": "r²SCAN", "program": "dft", "energy_above_hull_meV_per_atom": 8, "magnetic_order": "none"}, "notes_on_the_results": {"notes": ["By Löwdin's projections, Nb's d orbitals hold 3.00 electrons, and dxy + dx²−y² − (dxz + dyz)/2 − dz² is −0.20, with z along the axis of Vzz. These counts move charge from anions to cations, so they compare only between sites with like neighbours, and to about 0.03 electron. A positive imbalance makes Vzz more positive, but uneven p orbitals, which aren't counted, often outweigh it.", "The remaining notes are on the crystal's structure and ground state.", "The crystal lies 8 meV per atom above another structure of this formula, a measured one (COD 1528678) in space group C2/c."]}, "run_times": {"this_property": ["r²SCAN single point with electric field gradients (7 atoms, 400 k-points): 7 s on 4 vCPUs (AMD EPYC).", "r²SCAN single point (7 atoms, 400 k-points): 9 s on 4 vCPUs (AMD EPYC).", "Together these used 64 vCPU-seconds."]}}